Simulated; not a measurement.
{"title": "GeH₃* → GeH* + H₂(g), at the two atoms of one dimer (Ge–GeH₃ and Ge–H) on otherwise H-covered Si(001)-2×1", "sort": "elimination from an adsorbed fragment", "process": "epitaxy on Si from the vapour, or its doping, pretreatment or contamination", "equation": "GeH₃* → GeH* + H₂(g)", "surface": "H-covered Si(001)-2×1: rows of dimers, eight to a cell. Each dangling bond bears H, except at the reacting site. The site is the two atoms of one dimer (Ge and Ge), of which the first bears GeH₃ and the second H. In the equation, * marks a group on the surface.", "series": [{"series": "elimination from an adsorbed fragment, as the reaction changes (crystal: Si; face: (001)-2×1; cover of the other sites: H; site: the two atoms of one dimer; site's atoms: Ge and Ge)", "what_changes": "the reaction", "here": "GeH₃* → GeH* + H₂(g), at the two atoms of one dimer (Ge–GeH₃ and Ge–H)"}, {"series": "elimination from an adsorbed fragment, as the site's atoms change (reaction: GeH₃* → GeH* + H₂(g); crystal: Si; face: (001)-2×1; cover of the other sites: H; site: the two atoms of one dimer)", "what_changes": "the site's atoms", "here": "at the two atoms of one dimer (Ge–GeH₃ and Ge–H)"}, {"series": "elimination from an adsorbed fragment, as the face changes (reaction: GeH₃* → GeH* + H₂(g); crystal: Si; cover of the other sites: H; site's atoms: Ge and Ge)", "what_changes": "the face", "here": "(001)-2×1, at the two atoms of one dimer (Ge–GeH₃ and Ge–H)"}], "method": {"slab": "The slab has 7 atomic layers, and was built at the bulk's r²SCAN+rVV10 lattice constants. Its lowest two layers are held, as is the underside's ending of H. The top's reconstruction and cover were chosen, and weren't tested against others. For this record DFT relaxed all but the 64 held atoms of the slab's 163 (Ge₃Si₁₁₀H₅₀), in a periodic cell of 15.37 by 15.37 Å at 90° (2.36 nm²) that is 25 Å high.", "dft": "Plane-wave PAW DFT in our DFT code, with a cutoff of 510 eV (around which the plane waves fade out), the single k-point (0.25, 0.25), Gaussian smearing of 0.02 eV and a dipole correction. Each gas is one molecule in a box, at the same cutoff. Structures were converged on r²SCAN+rVV10's own forces, to 0.03 eV/Å unless a doubt says otherwise, by our optimiser, in which a learned potential only chooses the next point. Each energy is then a single point with a search for lower electronic states, magnetic ones included. The values in HSE06-D3(BJ), rev-vdW-DF2, RPBE and ωB97M-V are such single points on r²SCAN+rVV10's structures, and not those methods' own minima or saddles. RPBE has no dispersion term, so can put a state that dispersion binds, as it does a large adsorbed molecule, far too high.", "search": "Paths were searched with the potential PET-MAD (PET-MAD-S 1.6, learned from r²SCAN without spin), with D3(BJ) added. From 3 choices of reacting atoms it relaxed 112 poses with the bonds half made, tried to climb from 17 of them to saddles, and drove the bonds from 10 other starts, and found 21 paths, repeats included. 6 of the lowest paths were then tried in DFT. The record gives one that runs downhill from the gas if there is one, and otherwise the lowest, preferring those without side reactions. Each saddle has a negative curvature in DFT, and was followed down on both sides. A lower path, or another reaction altogether, may exist.", "clusters": "A value “on a cluster” is the slab's in ωB97M-V, plus the named method's less ωB97M-V's on H14Ge2Si4, which is cut from each structure around the reacting atoms, with H on its 10 cut bonds. A gas is its own cluster. Those runs are our DFT code's, all-electron and scalar-relativistic, with the functionals in x2c-TZVPPall with added diffuse functions, and with no counterpoise correction. CCSD(T) is on restricted Hartree–Fock orbitals, with a frozen core and frozen natural orbitals, in x2c-TZVPPall, and MP2 adds the step to x2c-QZVPPall with diffuse functions, without extrapolating. Whatever the cluster leaves out, such as most of a molecule's binding by dispersion, stays the hybrid's. As a test of the cut, the change from r²SCAN+rVV10 to ωB97M-V in the barrier differs by 0.01 eV between cluster and slab, or 0% of that value.", "zero_point_terms": "They are harmonic, from the vibrations of 5 atoms at and around the reacting bonds, with all the others held. Each is for r²SCAN+rVV10's own states, and needn't suit a method whose value is between others. ", "warnings": "The optimiser's points go through the program's interface for dynamics, which can warn of a trajectory's energy whenever the search jumps to an unrelated structure. A real change of electronic state at a given structure shows against its single point, and is then listed as a doubt."}, "known_errors": ["This sort of step hasn't been checked against measurements. Where 17 of our saddles' energies from the gas were set against experiments, mostly for small molecules on silicon and metals, r²SCAN+rVV10 was off by 0.38 eV on average (70% of their mean size), and too low in 16. On the same structures the error was 0.30 eV (55%) in rev-vdW-DF2, 0.28 eV (51%) in RPBE.", "In 94 random steps of this kind, a second search with two to four times the tries found a path more than 0.1 eV lower, or one with no barrier, in 6, where barriers averaged 1.0 eV. Six slower ones hadn't ended, and neither search can find a mechanism that wasn't among its routes.", "On our structures, mostly of non-metals, VASP's single points repeated 133 of r²SCAN+rVV10's barriers to 0.008 eV on average (1% of their mean size), and 159 reaction energies to 0.012 eV (1%). A finer k-mesh moved such values by under 0.01 eV on average (under 1%), and by 0.17 eV at most.", "Energies are electronic ones, extrapolated to no smearing, with no zero-point, thermal or entropy terms and no spin–orbit coupling. They hold for this slab and coverage, and the slab's size wasn't varied for this case."], "doubts": ["Some of these results are doubtful; see the notes after them."], "reacting_bonds": {"site_and_mechanism": "the group's H leaves with one of its own H atoms", "bonds_to_form": ["H163–H161"], "bonds_to_break": ["Ge160–H163", "Ge160–H161"]}, "outcome": "One saddle was found on the path.", "values": [{"quantity": "barrier", "definition": "The energy of the saddle less that of the surface before the step.", "eV": {"r²SCAN+rVV10": 1.84, "CCSD(T) on a cluster": 2.0, "HSE06-D3(BJ)": 1.92, "rev-vdW-DF2": 1.7, "RPBE": 1.81, "ωB97M-V": 2.01}, "agreement": "The slab's 4 methods with dispersion span 0.31 eV, or 17% of r²SCAN+rVV10's value.", "zero_point_term_to_add_eV": {"r²SCAN+rVV10": -0.12}}, {"quantity": "reverse barrier", "definition": "The energy of the saddle less that of the path's end.", "eV": {"r²SCAN+rVV10": 0.45, "CCSD(T) on a cluster": 0.59, "HSE06-D3(BJ)": 0.58, "rev-vdW-DF2": 0.56, "RPBE": 0.6, "ωB97M-V": 0.67}, "agreement": "The slab's 4 methods with dispersion span 0.22 eV, or 49% of r²SCAN+rVV10's value.", "zero_point_term_to_add_eV": {"r²SCAN+rVV10": -0.07}}, {"quantity": "reaction energy", "definition": "The energy of the products apart less that of the surface before the step. It's negative where the step releases energy. The surface after was relaxed from this path's end, and may not be in its lowest form.", "eV": {"r²SCAN+rVV10": 1.41, "CCSD(T) on a cluster": 1.44, "HSE06-D3(BJ)": 1.37, "rev-vdW-DF2": 1.1, "RPBE": 1.26, "ωB97M-V": 1.44}, "agreement": "The slab's 4 methods with dispersion agree on the sign, and span 0.34 eV, or 24% of r²SCAN+rVV10's value. RPBE, without dispersion, has the same sign as r²SCAN+rVV10.", "zero_point_term_to_add_eV": {"r²SCAN+rVV10": -0.16}}, {"quantity": "reaction energy to the lowest product found", "definition": "The same equation's energy, to the lowest product of a separate search over sites and conformers, which a learned potential proposed and DFT relaxed. No path to that product was calculated. This case's series take this value. Its route or site, before it relaxed: the group's H leaves with one of its own H atoms. In it Ge160 is bonded to H162, Ge11 and Si27.", "eV": {"r²SCAN+rVV10": 1.35, "HSE06-D3(BJ)": 1.35, "rev-vdW-DF2": 1.07, "RPBE": 1.13, "ωB97M-V": 1.4}, "agreement": "The slab's 4 methods with dispersion agree on the sign, and span 0.33 eV, or 24% of r²SCAN+rVV10's value. RPBE, without dispersion, has the same sign as r²SCAN+rVV10."}, {"quantity": "reaction energy before anything leaves", "definition": "The energy of the path's end less that of the surface before the step.", "eV": {"r²SCAN+rVV10": 1.39, "CCSD(T) on a cluster": 1.41, "HSE06-D3(BJ)": 1.34, "rev-vdW-DF2": 1.14, "RPBE": 1.21, "ωB97M-V": 1.34}, "agreement": "The slab's 4 methods with dispersion agree on the sign, and span 0.25 eV, or 18% of r²SCAN+rVV10's value. RPBE, without dispersion, has the same sign as r²SCAN+rVV10.", "zero_point_term_to_add_eV": {"r²SCAN+rVV10": -0.05}}, {"quantity": "desorption energy of what leaves", "definition": "The energy of the products apart less that of the path's end. It includes the surface's relaxation afterwards, and no barrier to it was searched for.", "eV": {"r²SCAN+rVV10": 0.02, "CCSD(T) on a cluster": 0.02, "HSE06-D3(BJ)": 0.03, "rev-vdW-DF2": -0.04, "RPBE": 0.05, "ωB97M-V": 0.1}, "agreement": "The slab's 4 methods with dispersion disagree on the sign, and span 0.14 eV.", "zero_point_term_to_add_eV": {"r²SCAN+rVV10": -0.11}}], "rate_constants": {"about": "log₁₀ of rates in s⁻¹ over one saddle at one site, by harmonic transition-state theory. Each takes its method's energies, and r²SCAN+rVV10's quantum vibrations of the atoms that the zero-point terms cover, with those under 50 cm⁻¹ raised to that. The spread is that of the methods with dispersion. It isn't the whole error, since tunnelling, other paths, anharmonic motion and the other atoms' entropy are left out. None is given where a barrier is too low for the theory, or from a molecule that the method binds by under 3kT. They haven't been checked against measurements, and aren't rates of growth or etching.", "tables": [{"of": "From the surface before the step over the saddle.", "rates": [{"celsius": 400, "log10_per_second": {"r²SCAN+rVV10": 0.2, "CCSD(T) on a cluster": -1.0, "HSE06-D3(BJ)": -0.4, "rev-vdW-DF2": 1.3, "RPBE": 0.4, "ωB97M-V": -1.0}, "spread_in_decades": 2.3}, {"celsius": 600, "log10_per_second": {"r²SCAN+rVV10": 3.2, "CCSD(T) on a cluster": 2.3, "HSE06-D3(BJ)": 2.8, "rev-vdW-DF2": 4.1, "RPBE": 3.4, "ωB97M-V": 2.3}, "spread_in_decades": 1.8}, {"celsius": 800, "log10_per_second": {"r²SCAN+rVV10": 5.1, "CCSD(T) on a cluster": 4.4, "HSE06-D3(BJ)": 4.8, "rev-vdW-DF2": 5.8, "RPBE": 5.3, "ωB97M-V": 4.4}, "spread_in_decades": 1.4}, {"celsius": 1000, "log10_per_second": {"r²SCAN+rVV10": 6.5, "CCSD(T) on a cluster": 5.8, "HSE06-D3(BJ)": 6.2, "rev-vdW-DF2": 7.1, "RPBE": 6.6, "ωB97M-V": 5.8}, "spread_in_decades": 1.3}]}]}, "states": {"about": "All of these are r²SCAN+rVV10's, unless a key names another method. An atom's number is its place in the cell, and a bonded neighbour is any atom within about 1.3 times the sum of the covalent radii, which at a saddle can be a mere contact. Energies count from the surface before the step, with any arriving gas far away. An imaginary wavenumber is from DFT's curvature along a direction that the optimiser's model gave, so its size is a lower limit. Stiff vibrations are the harmonic ones above 1300 cm⁻¹, of the atoms around the reacting bonds alone. Bader's charges are left out where their basins were doubtful, and on a slab with covalent bonds between like atoms, where their signs can mislead. Löwdin's are on another scale, and are too positive by the electrons that their orbitals miss, as their mean shows. A slab's gap and edges are those of the whole thin slab at its k-points, surface states and underside included, so they aren't the material's own. Those points omit Γ, so they can overstate even the slab's gap, and serve only to compare states. Where a molecule has no bound empty level, its LUMO is a state of its box. The dipole is the whole cell's, and is positive where its positive end is on top.", "in_order": [{"state": "the surface before the step", "is": "a minimum", "energy_eV": 0.0, "lengths_Å": {"H163–H161": 2.48, "Ge160–H163": 1.53, "Ge160–H161": 1.53}, "stiff_vibrations_per_cm": [2121, 2138, 2139], "bonded_neighbours_Å": {"Ge160": "H163 1.53, H162 1.53, H161 1.53, Ge11 2.41", "H161": "Ge160 1.53", "H163": "Ge160 1.53"}, "loewdin_charges_e": {"Ge160": 0.28, "H161": -0.04, "H163": -0.03, "mean of all atoms": 0.04}, "gap_eV": {"r²SCAN+rVV10": 1.99, "HSE06-D3(BJ)": 2.44}, "band_edges_from_the_vacuum_eV": {"r²SCAN+rVV10": {"highest_filled": -5.36, "lowest_empty": -3.37}, "HSE06-D3(BJ)": {"highest_filled": -5.61, "lowest_empty": -3.17}}, "dipole_e_Å": 0.22}, {"state": "the path's start", "is": "a minimum", "energy_eV": 0.0, "lengths_Å": {"H163–H161": 2.48, "Ge160–H163": 1.53, "Ge160–H161": 1.53}}, {"state": "the saddle", "is": "a saddle", "energy_eV": 1.84, "lengths_Å": {"H163–H161": 1.27, "Ge160–H163": 1.58, "Ge160–H161": 1.7}, "angles_deg": {"Ge160–H163–H161": 72, "Ge160–H161–H163": 62}, "imaginary_wavenumber_per_cm": 1092, "stiff_vibrations_per_cm": [1597, 1936, 2030], "bonded_neighbours_Å": {"Ge160": "H162 1.55, H163 1.58, H161 1.70, Ge11 2.46", "H161": "Ge160 1.70", "H163": "Ge160 1.58"}, "loewdin_charges_e": {"Ge160": 0.02, "H161": 0.08, "H163": 0.06, "mean of all atoms": 0.04}, "gap_eV": {"r²SCAN+rVV10": 1.97, "HSE06-D3(BJ)": 2.42}, "dipole_e_Å": 0.2}, {"state": "the path's end", "is": "a minimum", "energy_eV": 1.39, "lengths_Å": {"H163–H161": 0.78, "Ge160–H163": 1.97, "Ge160–H161": 2.08}, "stiff_vibrations_per_cm": [1906, 3741], "bonded_neighbours_Å": {"Ge160": "H162 1.58, Ge11 2.50", "H161": "H163 0.78", "H163": "H161 0.78"}, "loewdin_charges_e": {"Ge160": 0.11, "H161": 0.12, "H163": 0.1, "mean of all atoms": 0.04}, "gap_eV": {"r²SCAN+rVV10": 1.97, "HSE06-D3(BJ)": 2.42}, "dipole_e_Å": 0.29}, {"state": "the surface after the step", "is": "a minimum", "stiff_vibrations_per_cm": [1808], "bonded_neighbours_Å": {"Ge160": "H162 1.60, Ge11 2.40, Si27 2.67"}, "loewdin_charges_e": {"Ge160": 0.05, "mean of all atoms": 0.04}, "gap_eV": {"r²SCAN+rVV10": 1.72, "HSE06-D3(BJ)": 2.18}, "band_edges_from_the_vacuum_eV": {"r²SCAN+rVV10": {"highest_filled": -5.37, "lowest_empty": -3.65}, "HSE06-D3(BJ)": {"highest_filled": -5.59, "lowest_empty": -3.41}}, "dipole_e_Å": 0.18, "other_bonds_since_the_reactants": "Si27–Ge160 formed"}, {"state": "the leaving gas", "is": "a molecule of H₂", "lengths_Å": {"H163–H161": 0.74}, "stiff_vibrations_per_cm": [4428], "bonded_neighbours_Å": {"H161": "H163 0.74", "H163": "H161 0.74"}, "loewdin_charges_e": {"H161": 0.04, "H163": 0.04, "mean of all atoms": 0.04}, "homo_lumo_gap_eV": {"r²SCAN+rVV10": 10.91, "HSE06-D3(BJ)": 11.49}}]}, "structures": {"about": "Positions in Å of the reacting groups and the atoms that hold them, with the vacuum along +z. The slab is periodic in its plane, so two bonded atoms may be printed a cell apart. The minima and saddles are r²SCAN+rVV10's.", "the path's start": "Ge11 8.36 7.69 15.04; Ge160 7.54 7.71 17.31; H161 6.01 7.79 17.33; H162 7.98 6.44 18.04; H163 8.10 8.92 18.05", "the saddle": "Ge11 8.34 7.69 15.01; Ge160 7.38 7.78 17.28; H161 6.14 8.07 16.16; H162 6.59 6.47 17.51; H163 6.22 8.85 17.16", "the path's end": "Ge11 8.32 7.69 15.09; Ge160 7.57 7.88 17.46; H161 5.86 8.65 16.59; H162 6.52 6.71 17.32; H163 6.14 9.18 17.09"}, "notes_on_the_results": {"doubts": ["Another proposed path, which might be lower, came to nothing in DFT. It reacted in another way first."]}, "run_times": ["relaxations with the learned potential PET-MAD and D3(BJ) (163 atoms): 64 s on 8 vCPUs (AMD EPYC).", "search for the step's paths with the learned potential PET-MAD and D3(BJ) (163 atoms): 1,629 s on 16 vCPUs (Intel Xeon).", "r²SCAN+rVV10 relaxation in our DFT code, with the learned potential PET-MAD choosing the steps, 5 runs (161 to 163 atoms): 93 to 288 s each on 16 vCPUs (AMD EPYC, Intel Xeon).", "r²SCAN+rVV10 single point in our DFT code, with a search for lower electronic states, 10 runs (161 to 163 atoms): 125 to 767 s each on 16 vCPUs (AMD EPYC, AMD EPYC 9755, Intel Xeon).", "r²SCAN+rVV10 search for saddles and their ends in our DFT code, with the learned potential PET-MAD choosing the steps (163 atoms): 1,610 s on 16 vCPUs (AMD EPYC).", "search for the lowest product with the learned potential PET-MAD and D3(BJ) (163 atoms): 165 s on 16 vCPUs (Intel Xeon).", "r²SCAN+rVV10 relaxation of a molecule in our DFT code, with the learned potential PET-MAD choosing the steps (2 atoms): 20 s on 8 vCPUs (AMD EPYC).", "r²SCAN+rVV10 single point of a molecule in our DFT code, with a search for lower electronic states (2 atoms): 24 s on 8 vCPUs (AMD EPYC).", "rev-vdW-DF2 single point in our DFT code, with a search for lower electronic states, 2 runs (161 to 163 atoms): 90 to 185 s each on 16 vCPUs (AMD EPYC, AMD EPYC 9755).", "RPBE single point in our DFT code, with a search for lower electronic states, 2 runs (161 to 163 atoms): 67 to 127 s each on 16 vCPUs (AMD EPYC, AMD EPYC 9755).", "HSE06-D3(BJ) single point in our DFT code, with a search for lower electronic states (161 atoms): 26 s on one H100.", "ωB97M-V single point in our DFT code, with a search for lower electronic states (161 atoms): 72 s on one H100.", "rev-vdW-DF2 single point of a molecule in our DFT code, with a search for lower electronic states (2 atoms): 14 s on 8 vCPUs (AMD EPYC).", "RPBE single point of a molecule in our DFT code, with a search for lower electronic states (2 atoms): 8 s on 8 vCPUs (AMD EPYC).", "HSE06-D3(BJ) single point of a molecule in our DFT code, with a search for lower electronic states (2 atoms): 14 s on 8 vCPUs (AMD EPYC).", "ωB97M-V single point of a molecule in our DFT code, with a search for lower electronic states (2 atoms): 32 s on 8 vCPUs (AMD EPYC).", "HSE06-D3(BJ) single point in our DFT code, with a search for lower electronic states (163 atoms): 27 s on one H200.", "ωB97M-V single point in our DFT code, with a search for lower electronic states (163 atoms): 63 s on one H200.", "rev-vdW-DF2 single points on 3 structures in our DFT code, with a search for lower electronic states (163 atoms): 357 s on 16 vCPUs (AMD EPYC).", "RPBE single points on 3 structures in our DFT code, with a search for lower electronic states (163 atoms): 221 s on 16 vCPUs (Intel Xeon).", "HSE06-D3(BJ) single points on 3 structures in our DFT code, with a search for lower electronic states (163 atoms): 60 s on one H200.", "ωB97M-V single points on 3 structures in our DFT code, with a search for lower electronic states (163 atoms): 207 s on one H200.", "r²SCAN+rVV10 force constants by finite differences in our DFT code, 4 runs (161 to 163 atoms): 397 to 496 s each on 16 vCPUs (AMD EPYC, Intel Xeon).", "r²SCAN+rVV10 force constants by finite differences in our DFT code (2 atoms): 27 s on 8 vCPUs (AMD EPYC).", "single points of a molecule or a capped cluster in HSE06-D3(BJ), ωB97M-V, r²SCAN+rVV10, in a triple-zeta basis, in our DFT code, 5 runs (2 to 20 atoms): 3 to 17 s each on 8 vCPUs (Intel Xeon).", "CCSD(T) of a molecule or a capped cluster in a triple-zeta basis, with MP2 in a quadruple-zeta one, in our DFT code, 4 runs (18 to 20 atoms): 89 to 119 s each on 16 vCPUs (AMD EPYC).", "CCSD(T) of a molecule or a capped cluster in a triple-zeta basis, with MP2 in a quadruple-zeta one, in our DFT code (2 atoms): 3 s on 8 vCPUs (Intel Xeon)."]}